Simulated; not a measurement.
{"formula": "Na2SrThCl8", "space_group": "P2/m", "property": "band gap", "method": {"name": "HSE06, without phonons or spin–orbit coupling, but for the values that name the coupling", "program": "dft"}, "notes": ["The change that spin–orbit coupling makes to the gap is from HSE06 made self-consistent with it."], "structure": {"cell": {"a": 6.304, "b": 8.644, "c": 6.457, "beta": 91.37}, "sites": [["Na", "2i", 0, 0.2351, 0], ["Sr", "1g", 0.5, 0, 0.5], ["Th", "1h", 0.5, 0.5, 0.5], ["Cl", "2m", 0.2332, 0, 0.1538], ["Cl", "2n", 0.2408, 0.5, 0.165], ["Cl", "4o", 0.2636, 0.2695, 0.6573]], "relaxed_in": "r²SCAN+rVV10", "starting_structure": "a calculated one from the Alexandria database"}, "values": {"band_gap_eV": 5.22, "gap_type": "direct", "valence_top_at": "Γ", "conduction_bottom_at": "Γ", "least_direct_gap_eV": 5.22, "band_gap_with_spin_orbit_eV": 5.21, "least_direct_gap_with_spin_orbit_eV": 5.21}, "ground_state": {"method": "r²SCAN+rVV10", "program": "dft", "energy_above_hull_meV_per_atom": 80, "band_gap_eV": 4.07, "band_gap_with_spin_orbit_eV": 3.99, "magnetic_order": "none"}, "notes_on_the_results": {"on_the_method": {"known_error": "In our tests on ten ionic halides to which it gave 4 to 6 eV, HSE06 was 1.1 to 2.6 eV narrower than the measured band gap."}}, "run_times": {"this_property": ["HSE06 single point with band energies, 2 runs (12 atoms): 10 s (12 k-points, bands at 1 k-point) and 22 s (20 k-points, bands at 8 k-points) on 16 vCPUs (Intel Xeon).", "HSE06+SOC single point with band energies (12 atoms, 12 k-points, bands at 1 k-point): 49 s on 16 vCPUs (Intel Xeon).", "Together these used 22 vCPU-minutes."]}}